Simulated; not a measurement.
{"formula": "Sr4PdAu", "space_group": "C2/c", "property": "plasma frequency and Fermi velocity", "method": {"name": "r²SCAN+rVV10", "program": "The DFT code and BoltzTraP2 26.3.1", "known_error": "In our tests on 28 metals, its plasma frequencies missed the measured ones by 13% in the median and were mostly too high, most of all in the magnets Fe and FeSn, at 1.7 and 2.6 times the measured."}, "notes": ["BoltzTraP2 interpolated the bands from 982 irreducible k-points. The sums over the Fermi surface are at 300 K, without spin–orbit coupling. The plasma frequency is Drude's, unscreened. All electrons are taken to have one mean free path λ, which isn't calculated. Correlations that make electrons heavier are left out."], "structure": {"cell": {"a": 8.928, "b": 17.273, "c": 7.587, "beta": 125.88}, "sites": [["Sr", "8f", 0.241, 0.1891, 0.2463], ["Sr", "8f", 0.2434, 0.0545, 0.7423], ["Pd", "4e", 0, 0.071, 0.25], ["Au", "4e", 0, 0.5725, 0.25]], "relaxed_in": "r²SCAN+rVV10", "starting_structure": "a calculated one from the Alexandria database"}, "values": {"plasma_frequency_eV": 2.82, "rms_fermi_velocity_1e5_m_per_s": 4.19, "resistivity_times_mean_free_path_1e-16_ohm_m2": 28.0, "lowest_plasma_frequency_eV": 2.23, "highest_plasma_frequency_eV": 3.16, "resistivity_times_mean_free_path_along_best_axis_1e-16_ohm_m2": 23.6, "resistivity_times_mean_free_path_along_worst_axis_1e-16_ohm_m2": 39.6}, "ground_state": {"method": "r²SCAN+rVV10", "program": "dft", "energy_above_hull_meV_per_atom": 69, "magnetic_order": "none"}, "notes_on_the_results": {"notes": ["The plasma frequency is 3.16 eV along b, 2.98 at 2° from the normal to the ab plane and 2.23 at 2° from a, with a root mean square of 2.82. On their own k-mesh, these sums have 0.68 states per eV and atom at the Fermi level.", "The resistivity times λ is 23.6 × 10⁻¹⁶ Ω m² along b, 25.2 normal to the ab plane and 39.6 along a, with a harmonic mean of 28.0."]}, "run_times": {"this_property": ["r²SCAN+rVV10 single point with band energies, 7 runs (12 atoms, 120 k-points): from 19 s (bands at 53 k-points) to 71 s (bands at 982 k-points) on 16 vCPUs, summing to 4.3 min.", "BoltzTraP2, band interpolation and Boltzmann transport, 4 runs (12 atoms): from 2 s (7 bands, 53 irreducible k-points) to 5 s (7 bands, 982 irreducible k-points) on 4 vCPUs (Intel Xeon), summing to 11 s.", "Together these used 70 vCPU-minutes."]}}